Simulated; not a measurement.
{"formula": "Ca2CuAg", "space_group": "Amm2", "property": "Bader charges", "method": {"name": "r²SCAN, with Bader's analysis of the density", "program": "our DFT code", "known_error": "In our tests on over 100 crystals, our DFT code's and VASP's mean charges of an element differed by 0.01 e in the median, and by about 0.3 e at most, in perchlorates, where our DFT code's match a calculation with all the electrons."}, "notes": ["A Bader charge is not an oxidation state: in a salt it's usually smaller, and in an alloy it also counts how the atoms share the space.", "Our own script averages the atoms' charges, and gives any maximum of the density on a bond between two like atoms of a non-metal or metalloid to those atoms.", "Electrons between the atoms, as in an electride, count as an atom's unless the density has a maximum there."], "structure": {"cell": {"a": 4.427, "b": 4.153, "c": 10.998}, "sites": [["Ca", "2a", 0, 0, 0], ["Ca", "2b", 0.5, 0, 0.2842], ["Cu", "2a", 0, 0, 0.7085], ["Ag", "2b", 0.5, 0, 0.5769]], "relaxed_in": "r²SCAN", "starting_structure": "a calculated one from the Materials Project"}, "values": {"mean_charges_e": {"Ca": 1.33, "Cu": -1.22, "Ag": -1.43}, "mean_basin_volumes_Å3": {"Ca": 16.3, "Cu": 32.1, "Ag": 36.4}}, "ground_state": {"method": "r²SCAN", "program": "our DFT code", "energy_above_hull_meV_per_atom": 20, "magnetic_order": "none"}, "run_times": {"this_property": ["Our DFT code, r²SCAN single point with Bader charges (4 atoms, 2,112 k-points): 61 s on 4 vCPUs (AMD EPYC)."]}}